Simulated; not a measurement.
{"formula": "MgTi3", "space_group": "P-6m2", "property": "magnetic moments under pressure", "method": {"name": "r²SCAN, from cells of slightly less and more volume with the shape and atoms relaxed, at 0 K", "program": "dft", "known_error": "In our tests of r²SCAN on three strongly magnetic metals, the net moment's fall with pressure was within 12% of the measured one in two of them, but three times too small in YFe₂, and in 29 crystals whose d ln m/d ln V was 1 or more, another meta-GGA found no magnetic order in half, and typically differed by a factor of two in the rest."}, "caution": "Some of these results are doubtful; see the notes after them.", "structure": {"cell": {"a": 2.964, "c": 9.699}, "sites": [["Mg", "1a", 0, 0, 0], ["Ti", "1b", 0, 0, 0.5], ["Ti", "2h", "1/3", "2/3", 0.2673]], "relaxed_in": "r²SCAN", "starting_structure": "a calculated one from the Open Quantum Materials Database"}, "values": {"log_moment_slope_with_log_volume": 10.0, "hydrostatic_bulk_modulus_GPa": 80.1}, "ground_state": {"method": "r²SCAN", "program": "dft", "energy_above_hull_meV_per_atom": 103, "magnetic_order": "antiferromagnetic", "kind_of_order_is_decided_in_this_method": false}, "notes_on_the_results": {"notes": ["With 2% less and more volume (steps of 0.02 in ln V), and the shape and atoms relaxed, in the same magnetic order, the pressure changes by +1.65 and −1.55 GPa, which is a bulk modulus of 80.1 GPa. Each 1% of volume changes a by 0.33% and c by 0.34%.", "The integral of the spin density's size, which is 0.34 μB per atom, changes by −22.44% when squeezed and by +17.61% when stretched, so d ln m/d ln V is 10.01.", "Its elastic constants didn't settle whether the structure is mechanically stable, and these results are for it with its symmetry kept.", "The remaining notes are on the crystal's structure and ground state.", "Learned potentials relaxed some other structures of this formula and put them higher, and DFT didn't calculate them, so one may still be lower.", "The magnetic order is undecided, since the lowest states are too close to rank with confidence. DFT often gives a metal weak moments that the real one lacks, so this one's may not be real.", "In its magnetic order, a distortion strains the crystal by up to 1.7% and shifts atoms by up to 0.06 Å, which is averaged out in the structure that is given."]}, "run_times": {"this_property": ["r²SCAN relaxation in a fixed cell, 8 runs (8 atoms, 640 k-points, spin-polarised): from 18 s (1 step) to 92 s (3 steps) on 16 vCPUs, summing to 5.1 min."]}}